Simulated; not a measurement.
{"formula": "NiPd2Pt6", "space_group": "C2/m", "property": "magnetic ground state among collinear orders", "method": {"name": "r²SCAN", "program": "dft", "known_error": "On metals of V to Ni other than oxides and halides in our tests, it told rightly whether a magnet has a net moment or is an antiferromagnet in 82 of 96, made strong magnets' net moments 14% too large on average, and gave moments to 13 of 22 that have no magnetic order. Its competing phases and elements may have used any of our builds. Put on one zero, their energies agreed within 0.13 meV per atom in nine of ten, but about one magnetic run in fifty ended in another state."}, "notes": ["The moments are spins alone, and a site's is that within a sphere whose radius is about 0.4 of its atom's shortest bond.", "A label such as Pt1 counts that element's sites, in the structure's order.", "The values with spin–orbit coupling rest on a further run, with no atom moved and the spins started along c. All the others leave it out.", "Moments that are too large can reverse the polarisation's sign, as they do in iron.", "In our tests r²SCAN made most magnetic metals' net moments too large, a few by over half. A weak moment can be several times too large, and even a large one may not be real."], "caution": "Some of these results are doubtful; see the notes after them.", "values": {"magnetic_order": "ferromagnetic", "kind_of_order_is_decided_in_this_method": true, "net_moment_μB_per_formula_unit": 3.22, "magnetisation_T": 0.28, "site_moments_μB": {"Ni": 1.17, "Pd": 0.19, "Pt1": 0.29, "Pt2": 0.27, "Pt3": 0.34}, "spin_polarisation_at_fermi_level_percent": -17, "with_spin_orbit": {"sizes_of_spin_moments_μB": {"Ni": 1.09, "Pd": 0.14, "Pt": 0.22}, "net_spin_moment_μB_per_formula_unit": 2.57}, "without_it_on_the_same_k_points": {"sizes_of_spin_moments_μB": {"Ni": 1.18, "Pd": 0.2, "Pt": 0.29}, "net_spin_moment_μB_per_formula_unit": 3.2}, "list_of_orders": [{"order": "parallel spins", "energy_meV_per_magnetic_atom": 0}, {"order": "spins opposed in none of the Ni–Ni pairs at 3.89 Å, none at 4.79 Å and half at 8.26 Å", "energy_meV_per_magnetic_atom": 9.0}, {"order": "parallel spins with another filling of the orbitals", "energy_meV_per_magnetic_atom": 15.7}, {"order": "spins opposed in none of the Ni–Ni pairs at 3.89 Å, none at 4.79 Å and all at 8.26 Å", "energy_meV_per_magnetic_atom": 17.5}, {"order": "spins opposed in all of the Ni–Ni pairs at 3.89 Å, half at 4.79 Å and all at 8.26 Å", "energy_meV_per_magnetic_atom": 39}]}, "structure": {"cell": {"a": 8.756, "b": 3.887, "c": 8.259, "beta": 108.44}, "sites": [["Ni", "2a", 0, 0, 0], ["Pd", "4i", 0.3342, 0, 0.446], ["Pt", "4i", 0.0046, 0, 0.6766], ["Pt", "4i", 0.3271, 0, 0.1095], ["Pt", "4i", 0.3428, 0, 0.7849]], "relaxed_in": "r²SCAN", "starting_structure": "a calculated one from the Alexandria database"}, "ground_state": {"method": "r²SCAN", "program": "dft", "energy_above_hull_meV_per_atom": 13}, "notes_on_the_results": {"notes": ["By their coarse meshes of k-points, the list's energies can be several meV off.", "The polarisation is averaged over about 0.1 eV, and is negative since it favours the minority spin.", "This is the lowest state found from ten collinear starts. The list's distances and energies, per Ni, are from rougher runs with fewer k-points, on the structure relaxed from parallel spins. With the two compared states relaxed and with the full k-points, the best other state of short period (spins opposed in none of the pairs at 3.89 Å, none at 4.79 Å and all at 8.26 Å) lies 21 meV per Ni higher. An order that turns over less often, as with two layers up and two down, or unevenly, as with one spin in four, lies closer to parallel spins, at +8.7 meV per Ni with the full k-points, but isn't counted as the best other state. The list leaves out further states, from +26 up."]}}